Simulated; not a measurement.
{"material": "amorphous SiO₂/largely crystalline HfO₂ with an oxide layer of 75% Sn and 25% Al", "family": "dipole layers between amorphous silica and largely crystalline hafnia", "design": {"dopant": "Sn", "codopant": "Al", "share": 25}, "added_cations_1e14_per_cm2": {"Al": 1.81, "Sn": 5.44}, "method": "Learned potentials made this structure. NEP89 quenched the two films, and PET-MAD relaxed them, and then, with every mass set to 25 u, melted the middle of the stack at 5000 K, held it at 3200 K for 4.5 ps, cooled it to 1400 K in 9 ps and then to 100 K, and relaxed it. r²SCAN at 500 eV (PAW, Γ point, dipole correction) then relaxed it for up to 12 steps, towards 0.12 eV/Å. Atoms tagged 0 stayed where the potentials put them, and those tagged 2 moved as one body. The undoped stacks' and crystalline oxides' values were calculated beforehand in the DFT code, with the same PAW files. A threshold shift is the vacuum step of a blank, which is the same stack with a layer of HfO₂, less this stack's.", "check_against_measurements": "This method missed its check: for six elements, differences between mean shifts were 0.32 V off, where 0.25 was allowed and predicting no change gives 0.44. That supports a large change's direction, and not its size. The other quantities are unchecked. Measured with Al alone, in other stacks: +40 mV for each 10¹⁴/cm² (Suarez-Segovia et al., IEEE Electron Device Letters), and +0.12 V for 0.56 nm of its oxide (Zheng et al., IEEE Transactions on Electron Devices, 2022). No measured shift was compared for Sn.", "limits": "There is no silicon channel, gate metal or fixed charge, and the layer was put at the interface by hand. The potentials have no explicit long-range electrostatics. PET-MAD's energies favour large dipoles more than r²SCAN's do, so it probably exaggerates differences between layers. The slab's free faces can set its gap. The melt's height is fixed by an assumed volume for each oxide, which the added thickness mostly repeats.", "note": "This is one small glass. Its step scatters from glass to glass by 0.6 to 1.2 V, depending on the layer, so only the mean of many is a prediction. A state's shares are as the DFT code divides it among the atoms, and another division would give other shares.", "zero_of_the_shifts": "The blank only adds HfO₂ to HfO₂, which should shift nothing, yet its vacuum step lies 0.26 ± 0.05 V from that of the stack with no layer, for an unknown cause. So the zero of these shifts is unsure by about that much, and those from the blank were mostly more negative than the measured ones.", "threshold_shift_of_all_cells_V": {"mean": 0.015, "standard_error": 0.067, "cells": 117, "mean_from_the_stack_with_no_layer": 0.282}, "r2SCAN": {"vacuum_step_hafnia_less_silica_eV": -2.939, "slab_gap_eV": 3.248, "highest_filled_state_shares": {"Si": 0.01, "O": 0.96, "Hf": 0.01, "Al": 0.0, "Sn": 0.02}, "lowest_empty_state_shares": {"Si": 0.02, "O": 0.59, "Hf": 0.1, "Al": 0.01, "Sn": 0.28}, "threshold_shift_V": 1.567, "largest_force_left_eV_per_angstrom": 0.107, "dopants": {"Al": {"effective_coordination_number": 4.79, "oxygen_bond_angstrom": 1.863, "share_of_its_oxygens_on_Si": 0.3, "share_of_its_oxygens_on_Hf": 0.7}, "Sn": {"effective_coordination_number": 4.61, "oxygen_bond_angstrom": 2.009, "share_of_its_oxygens_on_Si": 0.38, "share_of_its_oxygens_on_Hf": 0.46}}, "Si_O_Si_bridges": 41, "oxygens_on_one_Si": 14, "O_O_bonds": 0}, "structure_from_the_learned_potentials": {"cell_angstrom": [10.5, 10.5, 29.0], "elements": "Si Si Si O Si O Si O O O O Si Si Si Si O O Si O Si Si O O Si O Si O O Si O O Si O Si O Si Si O Si Si Si O O O O O O O O Si O O O O Si O O O O O O O O O O O O O O O O O O Hf Hf O O O O O O O O O Hf O O O O O O O O Hf O O O Hf O Hf O O Hf O Hf Hf Hf O O O Hf O O Hf Hf O O Hf O O Hf Hf O O O Hf Hf O O Hf Hf O Hf O O O O Hf Hf O O Hf O O O Al O O O Sn Sn O O O O O Sn O Sn Al O O O Sn O O Sn", "tags": "10111100011101110101110110100110100001000111000001010100100100000101011121111211211122212221211122121122112222222211222211212111121121211212122111111111111111111111111", "positions_angstrom": [[2.886, 5.635, 11.08], [4.583, 10.281, 6.148], [5.641, 5.932, 11.129], [0.679, 0.546, 11.194], [1.773, 10.088, 10.485], [8.252, 4.11, 10.126], [7.96, 3.932, 8.534], [3.571, 0.845, 5.39], [2.392, 4.998, 7.652], [6.807, 4.365, 15.644], [5.882, 6.77, 9.753], [10.494, 6.681, 11.959], [2.43, 1.911, 5.907], [4.567, 1.927, 13.352], [4.487, 3.227, 10.485], [1.486, 9.698, 14.433], [4.439, 0.126, 7.751], [6.089, 5.064, 19.279], [9.932, 1.533, 7.406], [8.818, 4.024, 11.653], [9.71, 1.202, 11.228], [4.198, 6.115, 11.904], [4.771, 2.489, 8.929], [0.903, 8.175, 14.494], [5.633, 4.346, 10.693], [3.667, 1.329, 8.552], [3.104, 6.485, 9.72], [2.744, 3.464, 5.479], [8.448, 7.494, 6.705], [1.496, 6.067, 11.756], [6.061, 1.531, 13.761], [3.612, 7.319, 6.435], [3.058, 4.051, 10.651], [7.721, 10.218, 5.966], [0.664, 5.128, 5.786], [2.115, 6.365, 8.484], [6.062, 6.389, 8.173], [7.731, 3.793, 12.857], [2.249, 4.91, 6.027], [8.604, 1.15, 8.26], [9.87, 1.815, 5.802], [4.516, 2.158, 11.714], [0.939, 9.117, 9.41], [9.842, 7.621, 10.788], [9.361, 3.34, 5.465], [0.924, 1.578, 5.338], [7.606, 2.42, 8.075], [9.434, 7.773, 7.983], [8.337, 8.736, 5.664], [10.412, 7.835, 9.281], [4.711, 6.505, 7.313], [4.108, 3.309, 17.935], [7.852, 10.403, 7.579], [8.726, 0.548, 12.295], [9.651, 4.77, 6.209], [9.295, 4.494, 7.781], [0.638, 6.399, 9.046], [6.132, 10.405, 5.621], [3.072, 6.178, 5.379], [9.566, 5.382, 12.113], [4.128, 8.732, 5.849], [7.008, 7.414, 7.399], [8.808, 6.131, 5.874], [6.715, 4.896, 8.163], [2.352, 7.602, 7.445], [9.192, 2.18, 14.962], [8.712, 0.802, 5.223], [3.488, 0.771, 13.833], [2.51, 1.845, 7.534], [9.009, 0.924, 9.78], [6.74, 6.301, 12.246], [9.867, 2.785, 11.573], [8.634, 1.627, 23.704], [5.612, 8.418, 18.302], [8.534, 10.422, 19.675], [2.278, 7.278, 14.369], [9.176, 7.307, 17.885], [8.604, 3.378, 21.749], [10.471, 7.614, 13.291], [9.416, 2.985, 17.985], [0.949, 8.613, 23.777], [4.397, 8.492, 20.136], [9.702, 5.161, 19.844], [4.62, 5.094, 19.984], [4.758, 5.115, 22.233], [8.637, 8.62, 23.713], [8.601, 10.367, 21.757], [0.073, 7.952, 15.904], [5.878, 3.369, 21.937], [3.388, 1.62, 23.716], [8.607, 6.878, 21.748], [4.402, 1.699, 20.08], [0.634, 6.872, 21.948], [2.98, 3.304, 19.582], [1.939, 1.424, 19.437], [2.027, 5.11, 19.826], [3.389, 8.611, 23.704], [7.348, 6.869, 23.33], [1.898, 8.738, 19.651], [10.014, 5.124, 22.235], [3.964, 7.211, 17.852], [9.787, 10.434, 18.075], [7.342, 3.373, 23.33], [3.355, 6.849, 21.756], [8.279, 6.96, 19.668], [3.263, 10.348, 19.638], [10.014, 8.618, 22.246], [3.348, 10.372, 21.759], [3.349, 3.36, 21.75], [3.387, 5.106, 23.71], [10.014, 1.621, 22.242], [0.947, 1.622, 23.772], [0.944, 5.121, 23.768], [7.345, 10.371, 23.338], [3.67, 6.865, 15.779], [1.462, 3.411, 18.072], [0.626, 3.371, 21.951], [2.099, 10.367, 23.347], [6.198, 8.616, 23.761], [0.627, 10.368, 21.964], [8.277, 3.159, 19.712], [2.905, 6.933, 19.582], [6.193, 5.12, 23.759], [1.822, 10.132, 17.45], [8.634, 5.128, 23.7], [0.378, 5.048, 18.222], [5.533, 1.747, 17.967], [4.842, 10.308, 18.38], [6.3, 8.525, 16.562], [2.097, 6.863, 23.34], [0.431, 8.658, 18.158], [5.299, 8.938, 13.118], [4.757, 1.62, 22.239], [7.246, 8.784, 19.533], [6.195, 1.626, 23.762], [9.685, 1.636, 20.174], [6.495, 6.469, 18.559], [4.765, 8.615, 22.237], [0.702, 1.493, 17.811], [5.873, 10.37, 21.953], [9.767, 8.577, 20.044], [2.098, 3.367, 23.338], [5.88, 6.865, 21.939], [7.192, 1.41, 19.484], [2.867, 0.585, 9.763], [9.177, 6.812, 16.137], [9.631, 5.115, 16.512], [7.019, 1.768, 16.734], [4.071, 3.266, 14.155], [6.912, 5.325, 13.956], [3.277, 3.14, 15.991], [4.148, 1.309, 16.429], [2.892, 5.073, 16.11], [5.33, 6.578, 14.749], [7.927, 9.723, 14.673], [3.715, 9.065, 15.529], [8.289, 3.28, 16.298], [7.305, 5.089, 20.362], [7.914, 1.032, 13.989], [2.796, 0.144, 15.846], [1.333, 6.815, 18.1], [1.706, 1.754, 16.059], [6.573, 3.709, 18.514], [3.377, 9.305, 13.399], [7.973, 6.883, 14.838], [2.529, 9.182, 11.602], [6.487, 8.415, 14.61]]}, "structure_after_r2SCAN": {"cell_angstrom": [10.5, 10.5, 29.0], "elements": "Si Si Si O Si O Si O O O O Si Si Si Si O O Si O Si Si O O Si O Si O O Si O O Si O Si O Si Si O Si Si Si O O O O O O O O Si O O O O Si O O O O O O O O O O O O O O O O O O Hf Hf O O O O O O O O O Hf O O O O O O O O Hf O O O Hf O Hf O O Hf O Hf Hf Hf O O O Hf O O Hf Hf O O Hf O O Hf Hf O O O Hf Hf O O Hf Hf O Hf O O O O Hf Hf O O Hf O O O Al O O O Sn Sn O O O O O Sn O Sn Al O O O Sn O O Sn", "tags": "10111100011101110101110110100110100001000111000001010100100100000101011121111211211122212221211122121122112222222211222211212111121121211212122111111111111111111111111", "positions_angstrom": [[2.897, 5.559, 11.051], [4.583, 10.281, 6.148], [5.646, 5.911, 11.108], [0.744, 0.438, 11.216], [1.806, 10.016, 10.428], [8.271, 4.048, 10.12], [7.96, 3.932, 8.534], [3.571, 0.845, 5.39], [2.392, 4.998, 7.652], [6.972, 4.163, 15.56], [5.875, 6.769, 9.754], [10.469, 6.55, 11.862], [2.43, 1.911, 5.907], [4.726, 1.647, 13.171], [4.537, 3.181, 10.461], [1.618, 9.514, 14.289], [4.439, 0.126, 7.751], [6.244, 4.697, 18.891], [9.932, 1.533, 7.406], [8.871, 3.878, 11.606], [9.77, 1.084, 11.198], [4.195, 6.086, 11.891], [4.771, 2.489, 8.929], [1.018, 8.014, 14.279], [5.653, 4.322, 10.703], [3.667, 1.329, 8.552], [3.121, 6.422, 9.709], [2.744, 3.464, 5.479], [8.448, 7.494, 6.705], [1.47, 5.939, 11.671], [6.181, 1.122, 13.532], [3.612, 7.319, 6.435], [3.102, 3.97, 10.691], [7.721, 10.218, 5.966], [0.664, 5.128, 5.786], [2.115, 6.365, 8.484], [6.062, 6.389, 8.173], [7.772, 3.569, 12.789], [2.249, 4.91, 6.027], [8.604, 1.15, 8.26], [9.87, 1.815, 5.802], [4.656, 2.019, 11.583], [0.92, 9.075, 9.386], [9.786, 7.509, 10.736], [9.361, 3.34, 5.465], [0.924, 1.578, 5.338], [7.606, 2.42, 8.075], [9.434, 7.773, 7.983], [8.337, 8.736, 5.664], [10.399, 7.801, 9.261], [4.711, 6.505, 7.313], [4.275, 3.014, 17.571], [7.852, 10.403, 7.579], [8.776, 0.379, 12.212], [9.651, 4.77, 6.209], [9.295, 4.494, 7.781], [0.639, 6.376, 9.034], [6.132, 10.405, 5.621], [3.072, 6.178, 5.379], [9.562, 5.251, 12.117], [4.128, 8.732, 5.849], [7.008, 7.414, 7.399], [8.808, 6.131, 5.874], [6.715, 4.896, 8.163], [2.352, 7.602, 7.445], [9.436, 1.88, 14.73], [8.712, 0.802, 5.223], [3.613, 0.495, 13.587], [2.51, 1.845, 7.534], [9.067, 0.872, 9.751], [6.787, 6.201, 12.211], [9.935, 2.669, 11.537], [8.789, 1.261, 23.321], [5.776, 8.072, 17.953], [8.67, 10.046, 19.298], [2.352, 7.078, 14.06], [9.347, 6.929, 17.568], [8.759, 3.012, 21.367], [10.479, 7.517, 13.166], [9.569, 2.681, 17.654], [1.105, 8.247, 23.395], [4.554, 8.14, 19.768], [9.879, 4.815, 19.492], [4.79, 4.74, 19.624], [4.914, 4.749, 21.851], [8.793, 8.253, 23.331], [8.756, 10.0, 21.375], [0.248, 7.696, 15.703], [6.034, 3.002, 21.555], [3.544, 1.253, 23.333], [8.762, 6.511, 21.366], [4.558, 1.351, 19.698], [0.789, 6.505, 21.566], [3.145, 2.945, 19.222], [2.084, 1.094, 19.117], [2.194, 4.758, 19.457], [3.545, 8.244, 23.321], [7.503, 6.502, 22.947], [2.058, 8.389, 19.334], [10.169, 4.757, 21.852], [4.126, 6.869, 17.506], [9.928, 10.074, 17.715], [7.498, 3.007, 22.947], [3.51, 6.482, 21.373], [8.426, 6.578, 19.306], [3.407, 10.007, 19.226], [10.169, 8.252, 21.864], [3.504, 10.006, 21.376], [3.505, 2.993, 21.367], [3.543, 4.74, 23.327], [10.17, 1.254, 21.859], [1.102, 1.255, 23.39], [1.1, 4.755, 23.385], [7.501, 10.004, 22.955], [3.714, 6.559, 15.484], [1.62, 3.055, 17.729], [0.782, 3.004, 21.569], [2.254, 10.0, 22.965], [6.354, 8.25, 23.379], [0.783, 10.002, 21.581], [8.415, 2.79, 19.341], [3.066, 6.594, 19.228], [6.348, 4.753, 23.376], [2.01, 9.823, 17.192], [8.79, 4.761, 23.318], [0.577, 4.72, 17.876], [5.702, 1.402, 17.528], [5.032, 9.968, 18.031], [6.459, 8.272, 16.232], [2.253, 6.496, 22.958], [0.587, 8.316, 17.845], [5.463, 8.662, 12.85], [4.913, 1.254, 21.857], [7.405, 8.408, 19.183], [6.351, 1.26, 23.38], [9.826, 1.268, 19.795], [6.654, 6.104, 18.183], [4.921, 8.248, 21.854], [0.828, 1.147, 17.497], [6.028, 10.003, 21.571], [9.922, 8.219, 19.69], [2.253, 3.0, 22.956], [6.035, 6.499, 21.556], [7.352, 1.026, 19.038], [2.876, 0.551, 9.747], [9.371, 6.502, 15.821], [9.859, 4.805, 16.147], [7.194, 1.442, 16.248], [4.312, 2.994, 14.017], [6.941, 5.058, 13.829], [3.327, 2.848, 15.729], [4.235, 0.986, 16.14], [2.88, 4.774, 15.804], [5.41, 6.267, 14.571], [8.156, 9.361, 14.468], [3.852, 8.756, 15.244], [8.497, 3.042, 15.96], [7.456, 4.713, 19.984], [8.021, 0.715, 13.959], [2.89, -0.155, 15.507], [1.516, 6.49, 17.761], [1.808, 1.445, 15.749], [6.713, 3.314, 18.168], [3.554, 9.01, 13.149], [8.107, 6.572, 14.61], [2.589, 9.006, 11.442], [6.68, 8.101, 14.29]]}, "run_times": ["melt and quench of 2 cells with the learned potential PET-MAD, 64 runs (167 atoms): 3,048 to 6,376 s each on 4 vCPUs (AMD EPYC, Intel Xeon).", "r²SCAN relaxation, 128 runs (167 atoms): 121 to 1,069 s each on 16 vCPUs (AMD EPYC, Intel Xeon).", "HSE06 single point, 2 runs (167 atoms): 649 to 962 s each on 16 vCPUs (Intel Xeon)."]}